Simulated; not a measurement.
{"reaction": "Ru(C6H6)(dmbd) → Ru(dmbd) + C6H6", "what": "Loss of C6H6 from (benzene)(2,3-dimethylbutadiene)ruthenium as a neutral molecule, in the gas", "ligands": {"C6H6": "benzene", "dmbd": "2,3-dimethylbutadiene"}, "about": "Each species is calculated as one uncharged molecule in vacuum, in its lowest form found, whatever its form in a real solid, liquid or vapour. Molecules are chosen to fill series, and some have never been made.", "series": ["Loss of C6H6 from Ru(C6H6)Z (Z neutral) as a neutral molecule, in the gas"], "method": {"program": "The DFT code, in Gaussian basis sets, with all electrons and scalar relativity (X2C).", "structures": "Shapes, conformers and spins were searched with the learned potential OrbMol-v2. The lowest few of each spin were then relaxed in PBE0-D3(BJ), which also gave the harmonic vibrations. That used x2c-TZVPPall on C and H, and the energies' basis on other atoms.", "energies": "Single points on those structures, each with a search for lower electronic states, in x2c-TZVPPall (quadruple zeta from K on) with added diffuse functions, and with no counterpoise correction. Open shells are unrestricted, and so is a singlet where that lowers it. Each species has the spin that is lowest in ωB97M-V, which is the main method. ωB97M(2) is a double hybrid. Its second-order term can fail badly for a partly filled d shell, above all in the first row.", "CCSD(T)": "On restricted Hartree–Fock orbitals, in x2c-TZVPPall, plus MP2's change on going to x2c-QZVPPall with added diffuse functions. Hf to Hg instead have cc-pwCVTZ-PP and cc-pwCVQZ-PP, with core potentials. The valence is correlated, with any shells just under it, and the rest is frozen. It isn't extrapolated to a complete basis.", "thermal_terms": "An ideal gas at 1 bar, of rigid rotors with PBE0-D3(BJ)'s unscaled harmonic vibrations. The entropy of modes under about 100 cm⁻¹ is damped by Grimme's formula. Only one conformer counts, so entropies and free energies of floppy molecules are rough. All the methods share these terms, and the spin–orbit shift.", "charges_and_bond_orders": "Intrinsic charges and spin populations come from the DFT code's own form of intrinsic atomic orbitals, and bond orders are Wiberg–Mayer indices in similar orbitals.", "spin_orbit_coupling": "Its shift is that of self-consistent two-component PBE0, in a triple-zeta basis with spin–orbit core potentials on heavy atoms. A light degenerate radical has its first-order lowering instead, and a free F, Cl or Br atom has its hydride's shift plus that lowering (an atom's from the DFT code's built-in PBE atom)."}, "check_against_measurements": "This reaction counts as unchecked, as the check had too few cases like it. On 25 measured binding enthalpies of neutral ligands (mostly CO on transition metals, and amines and ethers on group 13), ωB97M-V is off by a mean of 13 kJ/mol (12%), and misses the marks that were set beforehand.", "check_of_the_search": "Of 139 random reactions that were searched again, with 2.5 times the effort and other random starts, 0 of 263 species and 2 of 32 saddles came out over 4 kJ/mol lower. The largest fall in a barrier was 41 kJ/mol (13%). The reaction enthalpies moved by a mean of 0.1 kJ/mol (0.04%). That leaves out 1 whose repeat hadn't ended.", "doubts": ["Some of these results are doubtful; see the notes after them."], "products_less_reactants": {"enthalpy_at_298_K_kJ_per_mol": {"ωB97M-V": 296.2, "PBE0-D3(BJ)": 295.1, "r²SCAN-D4": 303.3, "ωB97M(2)": 352.4, "CCSD(T)": 329.7}, "agreement": "The 5 values agree on its sign. They span 57 kJ/mol, or 19% of ωB97M-V's.", "its_parts_kJ_per_mol": {"ωB97M-V electronic energy": 302.9, "spin–orbit shift": -0.5, "PBE0-D3(BJ) zero-point energy": -7.8, "heating to 298 K": 1.5}, "PBE0-D3(BJ)_entropy_at_298_K_J_per_mol_K": 181, "ωB97M-V_Gibbs_energy_at_1_bar_kJ_per_mol": {"298 K": 242, "500 K": 205, "700 K": 169}, "D3(BJ)_dispersion's_part_of_PBE0's_value_kJ_per_mol": 20.6}, "the_broken_bond_in_PBE0-D3(BJ)": {"ligand": "C6H6", "binds": "by 6 of its 6 possible donor atoms", "distances_Å": {"Ru–C": [2.189, 2.196, 2.2, 2.208, 2.219, 2.222]}, "sum_of_those_bonds'_orders": 1.87, "ligand's_intrinsic_charge_e": -0.19, "ligand's_Bader_charge_e": -0.21, "electronic_energy_to_part_the_unrelaxed_fragments_kJ_per_mol": 333, "their_relaxation_afterwards_kJ_per_mol": {"the rest": -17, "the ligand": -12}}, "ceilings_on_the_rate": {"method": "A rough ceiling, as no path was searched: the equilibrium constant, times the rate at which the two products would rejoin if every collision of hard spheres 5 Å across did so, and at most kT/h. A barrier to rejoining, a change of spin or the need to line up makes the real rate lower, perhaps by powers of ten. It's the forward rate alone, in the high-pressure limit, so a small molecule at a reactor's pressure can be far slower, and a surface far faster. The rates aren't checked against measurements, and an error of 10 kJ/mol changes one 8-fold at 300 °C. The methods share their entropies, whose error can be tenfold too, and isn't in the spread.", "200 °C": {"log10_of_the_rate_per_s": {"ωB97M-V": -13.4, "PBE0-D3(BJ)": -13.3, "r²SCAN-D4": -14.2, "ωB97M(2)": -19.7, "CCSD(T)": -17.1}, "spread_across_methods_in_powers_of_ten": 6.3, "in_ωB97M-V": {"set_by": "the products' parting", "ΔH_kJ_per_mol": 294, "log10_of_the_prefactor_of_exp(−ΔH/RT)_per_s": 19.0}}, "300 °C": {"log10_of_the_rate_per_s": {"ωB97M-V": -7.8, "PBE0-D3(BJ)": -7.7, "r²SCAN-D4": -8.4, "ωB97M(2)": -12.9, "CCSD(T)": -10.8}, "spread_across_methods_in_powers_of_ten": 5.2, "in_ωB97M-V": {"set_by": "the products' parting", "ΔH_kJ_per_mol": 292, "log10_of_the_prefactor_of_exp(−ΔH/RT)_per_s": 18.8}}, "400 °C": {"log10_of_the_rate_per_s": {"ωB97M-V": -3.8, "PBE0-D3(BJ)": -3.7, "r²SCAN-D4": -4.4, "ωB97M(2)": -8.2, "CCSD(T)": -6.4}, "spread_across_methods_in_powers_of_ten": 4.4, "in_ωB97M-V": {"set_by": "the products' parting", "ΔH_kJ_per_mol": 291, "log10_of_the_prefactor_of_exp(−ΔH/RT)_per_s": 18.7}}}, "species": [{"species": "Ru(C6H6)(dmbd)", "name": "(benzene)(2,3-dimethylbutadiene)ruthenium", "formula": "C12H16Ru", "spin": "singlet", "spins_tried": ["singlet", "triplet"], "starts_relaxed": {"by the learned potential": 38, "by DFT, until clearly higher": 3}, "in_PBE0-D3(BJ)": {"bonds_to_the_centre": [{"ligand": "C6H6", "count": 1, "binds": "by 6 of its 6 possible donor atoms", "distances_Å": {"Ru–C": [2.189, 2.196, 2.2, 2.208, 2.219, 2.222]}, "sum_of_those_bonds'_orders": 1.87, "ligand's_intrinsic_charge_e": -0.19}, {"ligand": "dmbd", "count": 1, "binds": "by 4 of its 4 possible donor atoms", "distances_Å": {"Ru–C": [2.128, 2.128, 2.137, 2.138]}, "sum_of_those_bonds'_orders": 1.97, "ligand's_intrinsic_charge_e": -0.41}], "angles_degrees": {"C6H6–Ru–dmbd": [174]}, "centre's_charge_e": {"intrinsic": 0.6, "Bader": 0.64}, "dipole_moment_D": 1.78, "highest_filled_level_eV": -5.32, "orbital_gap_eV": 5.04, "zero_point_energy_kJ_per_mol": 647.3, "entropy_at_298_K_J_per_mol_K": 455, "strongest_harmonic_infrared_bands_[cm⁻¹,km/mol]": [[3038, 81], [3105, 30], [3114, 60], [3134, 42], [3187, 34]], "atoms_Å": "Ru 0.000 0.000 0.000; C 1.098 -0.459 -1.845; C 1.987 0.203 -0.975; C 1.605 1.435 -0.394; C 0.385 2.045 -0.770; C -0.489 1.373 -1.648; C -0.145 0.118 -2.200; H 1.352 -1.445 -2.213; H 2.916 -0.270 -0.689; H 2.260 1.927 0.314; H 0.086 2.985 -0.325; H -1.460 1.800 -1.863; H -0.827 -0.401 -2.857; C -1.828 0.065 1.106; C -0.712 0.067 2.004; C -0.476 1.186 2.969; C 0.185 -1.034 1.851; C 1.448 -1.175 2.641; C -0.174 -1.966 0.824; H -2.418 0.977 1.074; H -2.417 -0.834 0.960; H 0.582 1.409 3.109; H -0.895 0.938 3.950; H -0.973 2.093 2.623; H 2.173 -1.773 2.088; H 1.249 -1.694 3.585; H 1.907 -0.217 2.883; H -1.188 -2.344 0.752; H 0.581 -2.703 0.565"}}, {"species": "Ru(dmbd)", "name": "(2,3-dimethylbutadiene)ruthenium", "formula": "C6H10Ru", "spin": "singlet", "spins_tried": ["singlet", "triplet", "quintet"], "starts_relaxed": {"by the learned potential": 54, "by DFT, until clearly higher": 3}, "in_PBE0-D3(BJ)": {"bonds_to_the_centre": [{"ligand": "dmbd", "count": 1, "binds": "by 4 of its 4 possible donor atoms", "distances_Å": {"Ru–C": [2.041, 2.041, 2.051, 2.051]}, "sum_of_those_bonds'_orders": 2.74, "ligand's_intrinsic_charge_e": -0.26}], "centre's_charge_e": {"intrinsic": 0.26, "Bader": 0.34}, "dipole_moment_D": 1.89, "highest_filled_level_eV": -4.66, "orbital_gap_eV": 3.28, "zero_point_energy_kJ_per_mol": 374.4, "entropy_at_298_K_J_per_mol_K": 368, "strongest_harmonic_infrared_bands_[cm⁻¹,km/mol]": [[957, 31], [986, 45], [3033, 67], [3078, 69], [3143, 55]], "atoms_Å": "Ru 0.000 0.000 0.000; C 0.441 2.003 -0.048; C 0.205 1.559 1.301; C 1.249 1.686 2.366; C -1.047 0.879 1.516; C -1.409 0.242 2.821; C -1.880 0.742 0.349; H 1.461 2.318 -0.267; H -0.300 2.587 -0.590; H 1.082 2.593 2.957; H 1.260 0.841 3.055; H 2.240 1.771 1.917; H -1.915 0.965 3.470; H -0.544 -0.138 3.364; H -2.101 -0.586 2.660; H -2.716 0.050 0.448; H -2.120 1.598 -0.279"}}, {"species": "C6H6", "name": "benzene", "formula": "C6H6", "smiles": "c1ccccc1", "spin": "singlet"}], "notes_on_the_results": {"doubts": ["ωB97M-V's reaction energy is 34 kJ/mol below CCSD(T)'s 336 (both electronic), so the main value is unsure.", "The reaction energy by ωB97M(2) lies 49 kJ/mol outside the range of ωB97M-V, PBE0-D3(BJ) and r²SCAN-D4. Either side may be wrong, as where one determinant describes a species badly."]}, "run_times": ["search over shapes, conformers and spins, with the learned potential OrbMol-v2, 3 runs (12 to 29 atoms): 19 to 239 s each on 4 vCPUs (AMD EPYC).", "PBE0-D3(BJ) relaxations and vibrations, in the DFT code (29 atoms): 454 s on 16 vCPUs (AMD EPYC).", "single points in four functionals, with PBE0's charges and bond orders, in the DFT code (29 atoms): 213 s on 16 vCPUs (AMD EPYC).", "PBE0-D3(BJ) relaxations and vibrations, in the DFT code (17 atoms): 340 s on 8 vCPUs (AMD EPYC).", "single points in four functionals, with PBE0's charges and bond orders, in the DFT code (17 atoms): 716 s on 8 vCPUs (AMD EPYC).", "PBE0-D3(BJ) relaxations and vibrations, in the DFT code (12 atoms): 37 s on 4 vCPUs (AMD EPYC).", "single points in four functionals, with PBE0's charges and bond orders, in the DFT code (12 atoms): 59 s on 4 vCPUs (AMD EPYC).", "PBE0 single points without and with spin–orbit coupling, in the DFT code (29 atoms): 42 s on 8 vCPUs (AMD EPYC).", "CCSD(T) in a triple-zeta basis, and MP2 in a quadruple-zeta one, in the DFT code (29 atoms): 83 s on one H200.", "PBE0 single points without and with spin–orbit coupling, in the DFT code, 2 runs (12 to 17 atoms): 6 to 53 s each on 4 vCPUs (AMD EPYC).", "CCSD(T) in a triple-zeta basis, and MP2 in a quadruple-zeta one, in the DFT code, 2 runs (12 to 17 atoms): 21 to 284 s each on 16 vCPUs (AMD EPYC).", "PBE0-D3(BJ) single points of the two unrelaxed fragments, in the DFT code (17 atoms): 42 s on 8 vCPUs (AMD EPYC)."]}